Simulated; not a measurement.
{"material": "amorphous Nd₂Zn₂O₅ on Si", "family": "amorphous insulators on silicon, germanium and other cubic channels", "design": {"channel": "Si", "host": "Nd", "guest": "Zn", "share": 0.5, "nitrogen": 0}, "what": "one periodic stack of amorphous Nd₂Zn₂O₅ and Si(001), with two interfaces", "formula": "Nd26Zn26O81Si88", "method": "A stack is periodic, with two abrupt interfaces on Si(001), and has no native oxide, interlayer, hydrogen or fixed charge. The insulator has just enough extra anions to take the electrons of the faces' cut bonds. The insulator was melted and quenched between the faces by the learned potential PET-MAD, with every mass set to 25 u, under restraints that keep the channel whole, its back bonds free of anions, the anions apart and the film unpolarised. Then r²SCAN relaxed it for up to about eight steps at one k-point, with the channel's inner planes held, and lined up the two sides by the potentials at their atoms. The insulator's edges are medians over 6 cells of the glass alone, which PET-MAD quenched and r²SCAN relaxed. They are from PBE0 with 1/ε∞ of exact exchange, in one snapshot of PET-MAD's zero-point and 300 K vibrations. The channel's edges are HSE06's at r²SCAN's lattice, with the valence edge raised as spin–orbit coupling raises r²SCAN's. The code is our DFT code, but for the channel's lattice and spin–orbit shift and the glass's ε∞, which are VASP's.", "check_against_measurements": {"summary": "This method failed its check, against internal photoemission from one group on 12 channels and photoemission from seven groups on silicon. Between channels, a change in the insulator's conduction edge over the channel's valence edge was 0.68 eV off (root mean square), where 0.5 was allowed and predicting no change gives 0.70. A change of insulator was 0.69 eV off for electrons, against 0.64, and 0.87 for holes, against 0.92. Without silica, both were about twice as far off as predicting no change. Against internal photoemission, the conduction edges of insulators other than silica lay 0.5 eV too low on silicon, on average, and 0.5 eV too high on germanium. Barriers for holes were 0.7 eV too high on average, and Al₂O₃'s and HfO₂'s on silicon 0.9 to 2.3 eV too high. Nine of the alloy channels weren't compared, SiGe among them. The channel's gap, which the barrier for electrons subtracts, is unchecked, as are the density, the permittivity and the bonds.", "properties": {}}, "known_limit": "Where our DFT code holds a lanthanide's 4f shell in the core, it uses pslibrary's PAW files with an added f projector. That projector was set by agreement with VASP, so a repeat in VASP isn't wholly independent.", "caveats": ["The potential feels no long-range field, and it sets where the ions near the interface end up, and so the interface's dipole. Melting eight pairs again in r²SCAN moved their mean barriers by up to 0.7 eV, and the standard errors leave that out.", "A stack has a gap if r²SCAN gives it over 0.3 eV at its one k-point. The others are averaged in, and the mean is unsound if they are the majority.", "The learned potential treated Nd as La. DFT has Nd with its 4f shell in the core, so the edges leave out any 4f levels.", "By our own rule, a cell is partly crystallised if its cations' strongest Bragg peak is over half a perfect crystal's. Glassy ones have 0.15 to 0.4 of it, and some lie between.", "The hybrid's gaps of these glasses can miss those of real films by about 2 eV either way. Silica's is 9.9 eV against a measured 8.9 (Afanas'ev and Stesmans, 2000)."], "this_stack": {"electron_barrier_ev": 1.072, "hole_barrier_ev": 2.131, "r2scan_gap_at_one_k_point_ev": 1.089}, "mean_of_all_stacks": {"electron_barrier_ev": 0.673, "hole_barrier_ev": 2.53, "percent_with_a_gap": 70.0}, "partly_crystallised": false, "strongest_bragg_peak_of_the_cations": 0.187, "mean_atom_of_the_channel_faces": {"bonds_to_insulator_anions": 2.062, "bonds_to_insulator_cations": 0.0, "bonds_along_the_face": 0.0, "share_with_under_four_bonds": 0.0}, "largest_force_left_ev_angstrom": 0.143, "quench_ps": 14.1, "structure_from_learned_potential": {"lattice_angstrom": [[10.88, 0.0, 0.0], [0.0, 10.88, 0.0], [0.0, 0.0, 32.498]], "sites_fractional": [["Si", 0.0178, 0.0229, 0.4168], ["Si", 0.2205, 0.2313, 0.4165], ["Si", 0.9816, 0.4715, 0.4158], ["Si", 0.2633, 0.7764, 0.4188], ["Si", 0.4816, 0.9727, 0.4223], ["Si", 0.7609, 0.2693, 0.417], ["Si", 0.5258, 0.5151, 0.4175], ["Si", 0.7237, 0.7351, 0.4238], ["Si", 0.1205, 0.3698, 0.3732], ["Si", 0.3753, 0.1216, 0.3803], ["Si", 0.1264, 0.8812, 0.3757], ["Si", 0.3708, 0.623, 0.3802], ["Si", 0.6267, 0.3774, 0.3741], ["Si", 0.8713, 0.1259, 0.3768], ["Si", 0.6226, 0.8724, 0.3784], ["Si", 0.8747, 0.6305, 0.3814], ["Si", 0.995, 0.246, 0.3331], ["Si", 0.2532, 0.003, 0.3345], ["Si", 0.9995, 0.7501, 0.3365], ["Si", 0.2502, 0.5006, 0.3355], ["Si", 0.4977, 0.2476, 0.3359], ["Si", 0.7473, 0.9978, 0.3359], ["Si", 0.4967, 0.7471, 0.336], ["Si", 0.7546, 0.5051, 0.335], ["Si", 0.125, 0.125, 0.2929], ["Si", 0.375, 0.375, 0.2929], ["Si", 0.125, 0.625, 0.2929], ["Si", 0.375, 0.875, 0.2929], ["Si", 0.625, 0.125, 0.2929], ["Si", 0.875, 0.375, 0.2929], ["Si", 0.625, 0.625, 0.2929], ["Si", 0.875, 0.875, 0.2929], ["Si", 0.0, 0.0, 0.2511], ["Si", 0.25, 0.25, 0.2511], ["Si", 0.0, 0.5, 0.2511], ["Si", 0.25, 0.75, 0.2511], ["Si", 0.5, 0.0, 0.2511], ["Si", 0.75, 0.25, 0.2511], ["Si", 0.5, 0.5, 0.2511], ["Si", 0.75, 0.75, 0.2511], ["Si", 0.125, 0.375, 0.2092], ["Si", 0.375, 0.125, 0.2092], ["Si", 0.125, 0.875, 0.2092], ["Si", 0.375, 0.625, 0.2092], ["Si", 0.625, 0.375, 0.2092], ["Si", 0.875, 0.125, 0.2092], ["Si", 0.625, 0.875, 0.2092], ["Si", 0.875, 0.625, 0.2092], ["Si", 0.0, 0.25, 0.1674], ["Si", 0.25, 0.0, 0.1674], ["Si", 0.0, 0.75, 0.1674], ["Si", 0.25, 0.5, 0.1674], ["Si", 0.5, 0.25, 0.1674], ["Si", 0.75, 0.0, 0.1674], ["Si", 0.5, 0.75, 0.1674], ["Si", 0.75, 0.5, 0.1674], ["Si", 0.125, 0.125, 0.1255], ["Si", 0.375, 0.375, 0.1255], ["Si", 0.125, 0.625, 0.1255], ["Si", 0.375, 0.875, 0.1255], ["Si", 0.625, 0.125, 0.1255], ["Si", 0.875, 0.375, 0.1255], ["Si", 0.625, 0.625, 0.1255], ["Si", 0.875, 0.875, 0.1255], ["Si", 0.0002, 0.0018, 0.0821], ["Si", 0.2493, 0.2469, 0.0821], ["Si", 0.002, 0.4992, 0.0824], ["Si", 0.2479, 0.7492, 0.0837], ["Si", 0.507, 0.9967, 0.0811], ["Si", 0.7505, 0.2476, 0.0837], ["Si", 0.5041, 0.4987, 0.0843], ["Si", 0.7545, 0.7446, 0.0816], ["Si", 0.1217, 0.3701, 0.039], ["Si", 0.3755, 0.1205, 0.0395], ["Si", 0.1149, 0.8636, 0.0412], ["Si", 0.3778, 0.6219, 0.0436], ["Si", 0.6303, 0.3748, 0.0421], ["Si", 0.8724, 0.1292, 0.0393], ["Si", 0.6374, 0.8709, 0.0371], ["Si", 0.882, 0.622, 0.0377], ["Si", 0.9807, 0.2627, 0.9942], ["Si", 0.2677, 0.9621, 0.0027], ["Si", 0.9676, 0.7732, 0.9863], ["Si", 0.2677, 0.484, 0.0014], ["Si", 0.4827, 0.2757, 0.0022], ["Si", 0.7758, 0.9887, 0.994], ["Si", 0.4875, 0.7569, 0.0001], ["Si", 0.7677, 0.4741, 0.9963], ["Zn", 0.6237, 0.1337, 0.9182], ["O", 0.1927, 0.7402, 0.4618], ["O", 0.8836, 0.3784, 0.9795], ["O", 0.117, 0.1944, 0.7781], ["Zn", 0.7407, 0.6985, 0.521], ["Nd", 0.8767, 0.1441, 0.6638], ["Nd", 0.0671, 0.4029, 0.7457], ["O", 0.6215, 0.6255, 0.4315], ["O", 0.8744, 0.2348, 0.8111], ["Nd", 0.2753, 0.2442, 0.6458], ["O", 0.6908, 0.5127, 0.6198], ["O", 0.8115, 0.7633, 0.686], ["O", 0.8949, 0.3196, 0.7103], ["O", 0.4308, 0.0757, 0.6245], ["O", 0.346, 0.9143, 0.5503], ["Zn", 0.6387, 0.4058, 0.7443], ["O", 0.1645, 0.0514, 0.5936], ["Nd", 0.9769, 0.0114, 0.7957], ["Zn", 0.9347, 0.7876, 0.5862], ["Nd", 0.1783, 0.3075, 0.8384], ["O", 0.7376, 0.543, 0.7228], ["O", 0.9321, 0.9264, 0.6279], ["O", 0.9078, 0.272, 0.5233], ["O", 0.1842, 0.1128, 0.87], ["O", 0.3908, 0.0232, 0.7983], ["O", 0.7536, 0.7939, 0.4691], ["O", 0.6137, 0.5673, 0.8731], ["O", 0.9086, 0.9164, 0.9812], ["O", 0.311, 0.2292, 0.5456], ["Nd", 0.3366, 0.1606, 0.9221], ["O", 0.6, 0.425, 0.8027], ["O", 0.1094, 0.1326, 0.6764], ["O", 0.663, 0.2533, 0.637], ["O", 0.3512, 0.3409, 0.7915], ["Zn", 0.0496, 0.8278, 0.4819], ["O", 0.1667, 0.4108, 0.5946], ["O", 0.2481, 0.7199, 0.5885], ["O", 0.623, 0.8888, 0.7403], ["O", 0.8618, 0.7017, 0.9576], ["Zn", 0.8891, 0.4192, 0.493], ["Nd", 0.2299, 0.0567, 0.7351], ["O", 0.3585, 0.6088, 0.8812], ["O", 0.4828, 0.0756, 0.8861], ["O", 0.9872, 0.6448, 0.6203], ["O", 0.0768, 0.4688, 0.8721], ["Zn", 0.6285, 0.6636, 0.5949], ["O", 0.695, 0.018, 0.6495], ["O", 0.1721, 0.8489, 0.8714], ["O", 0.0352, 0.2007, 0.9529], ["O", 0.634, 0.2215, 0.7506], ["Zn", 0.874, 0.6328, 0.7495], ["O", 0.9071, 0.792, 0.7772], ["Zn", 0.8098, 0.1488, 0.8586], ["O", 0.3604, 0.6749, 0.6816], ["Nd", 0.0419, 0.6629, 0.8288], ["O", 0.1468, 0.8474, 0.6798], ["O", 0.5341, 0.3653, 0.5418], ["O", 0.2955, 0.5184, 0.5226], ["O", 0.3756, 0.8586, 0.9902], ["Nd", 0.7446, 0.0301, 0.4949], ["O", 0.5686, 0.7724, 0.6381], ["Zn", 0.6016, 0.1017, 0.6061], ["Zn", 0.8011, 0.8774, 0.7351], ["O", 0.8765, 0.6198, 0.8775], ["Zn", 0.5809, 0.5074, 0.5098], ["Nd", 0.7785, 0.4424, 0.8404], ["Nd", 0.4199, 0.5496, 0.8161], ["Nd", 0.508, 0.2098, 0.8223], ["O", 0.2246, 0.545, 0.9579], ["O", 0.1939, 0.5689, 0.7881], ["O", 0.9276, 0.5147, 0.793], ["Nd", 0.2236, 0.7218, 0.7355], ["Zn", 0.3459, 0.0762, 0.5712], ["O", 0.4945, 0.4454, 0.4602], ["Zn", 0.4639, 0.886, 0.7695], ["Zn", 0.3451, 0.5122, 0.667], ["O", 0.5557, 0.6635, 0.5374], ["O", 0.5401, 0.0243, 0.4649], ["O", 0.1203, 0.1264, 0.4312], ["Zn", 0.9913, 0.7546, 0.6719], ["O", 0.408, 0.4115, 0.6231], ["O", 0.2317, 0.4065, 0.6976], ["O", 0.8963, 0.0039, 0.8641], ["Nd", 0.3659, 0.8476, 0.6384], ["Nd", 0.3567, 0.7225, 0.5223], ["O", 0.3883, 0.9237, 0.7089], ["O", 0.7029, 0.2166, 0.4593], ["Zn", 0.0934, 0.9805, 0.6444], ["Nd", 0.4879, 0.4746, 0.9201], ["Nd", 0.7116, 0.7119, 0.9118], ["O", 0.6547, 0.1195, 0.5485], ["O", 0.3778, 0.3248, 0.876], ["Nd", 0.5786, 0.6897, 0.7074], ["O", 0.4327, 0.7107, 0.769], ["O", 0.511, 0.7021, 0.9536], ["Nd", 0.5593, 0.0729, 0.7018], ["O", 0.6821, 0.2506, 0.8747], ["O", 0.9582, 0.961, 0.4579], ["Zn", 0.2545, 0.9623, 0.8334], ["O", 0.0322, 0.8276, 0.5383], ["O", 0.3785, 0.8658, 0.435], ["O", 0.3734, 0.378, 0.9866], ["O", 0.2689, 0.3032, 0.4572], ["Nd", 0.7361, 0.3323, 0.5707], ["O", 0.9185, 0.2969, 0.613], ["O", 0.6994, 0.5132, 0.9538], ["O", 0.2273, 0.9934, 0.9551], ["Zn", 0.3532, 0.405, 0.5657], ["Nd", 0.0718, 0.2458, 0.5648], ["Zn", 0.5708, 0.399, 0.6491], ["O", 0.7645, 0.5187, 0.516], ["Nd", 0.4647, 0.2382, 0.4924], ["Zn", 0.3754, 0.3505, 0.7335], ["O", 0.7611, 0.7823, 0.5732], ["Nd", 0.2845, 0.7519, 0.9235], ["O", 0.53, 0.2449, 0.9557], ["O", 0.7206, 0.0235, 0.9495], ["Zn", 0.1427, 0.5829, 0.5998], ["Zn", 0.1711, 0.8864, 0.5667], ["Zn", 0.204, 0.4552, 0.4803], ["O", 0.1608, 0.8982, 0.7816], ["Zn", 0.7482, 0.8556, 0.6369], ["Nd", 0.0386, 0.995, 0.9165], ["O", 0.0182, 0.5977, 0.7101], ["O", 0.0389, 0.4919, 0.4625], ["O", 0.377, 0.1913, 0.7059], ["O", 0.8672, 0.3751, 0.43], ["Nd", 0.8687, 0.4974, 0.662], ["O", 0.0773, 0.7593, 0.9507], ["O", 0.504, 0.4516, 0.7047], ["Nd", 0.0055, 0.5333, 0.9319], ["O", 0.8636, 0.0492, 0.7349], ["Zn", 0.8132, 0.2195, 0.7554]]}, "structure_after_r2scan": {"lattice_angstrom": [[10.88, 0.0, 0.0], [0.0, 10.88, 0.0], [0.0, 0.0, 32.498]], "sites_fractional": [["Si", 0.0166, 0.0247, 0.4195], ["Si", 0.2188, 0.2328, 0.4166], ["Si", 0.9787, 0.4751, 0.4165], ["Si", 0.2638, 0.7807, 0.422], ["Si", 0.4773, 0.9816, 0.4218], ["Si", 0.7585, 0.2744, 0.4172], ["Si", 0.5227, 0.52, 0.4189], ["Si", 0.7187, 0.7401, 0.4257], ["Si", 0.1182, 0.3727, 0.3739], ["Si", 0.3727, 0.1264, 0.3793], ["Si", 0.1241, 0.8815, 0.3779], ["Si", 0.3689, 0.6275, 0.3816], ["Si", 0.6236, 0.3823, 0.3748], ["Si", 0.8702, 0.1275, 0.3783], ["Si", 0.6205, 0.8769, 0.3793], ["Si", 0.8719, 0.6348, 0.3827], ["Si", 0.995, 0.2459, 0.3335], ["Si", 0.2513, 0.0019, 0.335], ["Si", 0.9993, 0.7511, 0.337], ["Si", 0.2506, 0.5021, 0.336], ["Si", 0.4984, 0.2499, 0.3356], ["Si", 0.748, 0.9987, 0.3362], ["Si", 0.4969, 0.7484, 0.3365], ["Si", 0.7548, 0.5067, 0.3354], ["Si", 0.125, 0.125, 0.2929], ["Si", 0.375, 0.375, 0.2929], ["Si", 0.125, 0.625, 0.2929], ["Si", 0.375, 0.875, 0.2929], ["Si", 0.625, 0.125, 0.2929], ["Si", 0.875, 0.375, 0.2929], ["Si", 0.625, 0.625, 0.2929], ["Si", 0.875, 0.875, 0.2929], ["Si", 0.0, 0.0, 0.2511], ["Si", 0.25, 0.25, 0.2511], ["Si", 0.0, 0.5, 0.2511], ["Si", 0.25, 0.75, 0.2511], ["Si", 0.5, 0.0, 0.2511], ["Si", 0.75, 0.25, 0.2511], ["Si", 0.5, 0.5, 0.2511], ["Si", 0.75, 0.75, 0.2511], ["Si", 0.125, 0.375, 0.2092], ["Si", 0.375, 0.125, 0.2092], ["Si", 0.125, 0.875, 0.2092], ["Si", 0.375, 0.625, 0.2092], ["Si", 0.625, 0.375, 0.2092], ["Si", 0.875, 0.125, 0.2092], ["Si", 0.625, 0.875, 0.2092], ["Si", 0.875, 0.625, 0.2092], ["Si", 0.0, 0.25, 0.1674], ["Si", 0.25, 0.0, 0.1674], ["Si", 0.0, 0.75, 0.1674], ["Si", 0.25, 0.5, 0.1674], ["Si", 0.5, 0.25, 0.1674], ["Si", 0.75, 0.0, 0.1674], ["Si", 0.5, 0.75, 0.1674], ["Si", 0.75, 0.5, 0.1674], ["Si", 0.125, 0.125, 0.1255], ["Si", 0.375, 0.375, 0.1255], ["Si", 0.125, 0.625, 0.1255], ["Si", 0.375, 0.875, 0.1255], ["Si", 0.625, 0.125, 0.1255], ["Si", 0.875, 0.375, 0.1255], ["Si", 0.625, 0.625, 0.1255], ["Si", 0.875, 0.875, 0.1255], ["Si", 0.0021, 0.0006, 0.0819], ["Si", 0.2498, 0.247, 0.0821], ["Si", 0.0014, 0.4992, 0.0825], ["Si", 0.2466, 0.7511, 0.0836], ["Si", 0.5079, 0.9966, 0.0811], ["Si", 0.7517, 0.2457, 0.0841], ["Si", 0.5047, 0.4985, 0.0844], ["Si", 0.7537, 0.7454, 0.0821], ["Si", 0.1218, 0.3699, 0.0389], ["Si", 0.3784, 0.122, 0.0396], ["Si", 0.117, 0.8658, 0.0394], ["Si", 0.3776, 0.624, 0.0443], ["Si", 0.6323, 0.3735, 0.0428], ["Si", 0.8745, 0.128, 0.0393], ["Si", 0.6381, 0.8707, 0.0366], ["Si", 0.8813, 0.6247, 0.0388], ["Si", 0.9789, 0.2642, 0.9937], ["Si", 0.2713, 0.9671, 0.0025], ["Si", 0.9729, 0.7674, 0.9861], ["Si", 0.2692, 0.4861, 0.0024], ["Si", 0.4848, 0.2771, 0.0023], ["Si", 0.7809, 0.9866, 0.9936], ["Si", 0.4858, 0.7568, 0.9998], ["Si", 0.7689, 0.4774, 0.9982], ["Zn", 0.6366, 0.1446, 0.9177], ["O", 0.2002, 0.7458, 0.4664], ["O", 0.8877, 0.3872, 0.9794], ["O", 0.1155, 0.2022, 0.7813], ["Zn", 0.7217, 0.7049, 0.5228], ["Nd", 0.8785, 0.1403, 0.6597], ["Nd", 0.0639, 0.3985, 0.7431], ["O", 0.62, 0.628, 0.4342], ["O", 0.8614, 0.2326, 0.8066], ["Nd", 0.2737, 0.2357, 0.6476], ["O", 0.6877, 0.5005, 0.619], ["O", 0.8254, 0.7647, 0.6821], ["O", 0.8968, 0.3114, 0.7068], ["O", 0.436, 0.066, 0.6272], ["O", 0.3016, 0.8966, 0.5715], ["Zn", 0.6392, 0.3981, 0.7427], ["O", 0.1576, 0.0967, 0.5994], ["Nd", 0.9802, 0.0159, 0.7908], ["Zn", 0.935, 0.766, 0.5863], ["Nd", 0.1911, 0.3079, 0.8393], ["O", 0.7371, 0.5395, 0.7211], ["O", 0.9721, 0.9291, 0.6181], ["O", 0.9002, 0.2875, 0.5245], ["O", 0.1942, 0.1183, 0.8719], ["O", 0.4023, 0.031, 0.7999], ["O", 0.744, 0.8033, 0.4712], ["O", 0.6145, 0.5493, 0.8744], ["O", 0.9052, 0.9066, 0.9779], ["O", 0.3211, 0.216, 0.5433], ["Nd", 0.3553, 0.1514, 0.9183], ["O", 0.6004, 0.4241, 0.8009], ["O", 0.1196, 0.1209, 0.6863], ["O", 0.67, 0.2434, 0.639], ["O", 0.3557, 0.3386, 0.7915], ["Zn", 0.0556, 0.8345, 0.486], ["O", 0.1735, 0.3879, 0.6031], ["O", 0.287, 0.6585, 0.6034], ["O", 0.6273, 0.8845, 0.7367], ["O", 0.8746, 0.6802, 0.9581], ["Zn", 0.8795, 0.433, 0.4936], ["Nd", 0.2535, 0.0816, 0.7427], ["O", 0.3609, 0.6081, 0.8808], ["O", 0.5047, 0.0797, 0.8822], ["O", 0.9867, 0.6232, 0.6194], ["O", 0.0858, 0.4678, 0.8698], ["Zn", 0.6153, 0.6489, 0.5962], ["O", 0.7074, 0.009, 0.6473], ["O", 0.1852, 0.8583, 0.8748], ["O", 0.0261, 0.1996, 0.952], ["O", 0.6292, 0.2119, 0.7488], ["Zn", 0.8745, 0.6294, 0.747], ["O", 0.9154, 0.7889, 0.7748], ["Zn", 0.82, 0.1472, 0.8564], ["O", 0.3658, 0.6649, 0.6895], ["Nd", 0.0356, 0.6473, 0.8273], ["O", 0.1542, 0.8202, 0.6774], ["O", 0.5335, 0.3655, 0.5422], ["O", 0.2717, 0.503, 0.5285], ["O", 0.3744, 0.8584, 0.989], ["Nd", 0.7357, 0.0356, 0.4919], ["O", 0.5647, 0.7589, 0.6417], ["Zn", 0.6044, 0.0955, 0.6054], ["Zn", 0.8071, 0.8736, 0.7311], ["O", 0.877, 0.6033, 0.8775], ["Zn", 0.569, 0.5139, 0.5117], ["Nd", 0.7761, 0.4359, 0.8385], ["Nd", 0.4203, 0.5473, 0.8165], ["Nd", 0.5182, 0.2149, 0.8213], ["O", 0.2284, 0.5439, 0.9579], ["O", 0.1992, 0.5746, 0.7879], ["O", 0.9261, 0.5089, 0.7912], ["Nd", 0.2384, 0.736, 0.74], ["Zn", 0.3385, 0.0689, 0.5744], ["O", 0.4878, 0.4496, 0.4614], ["Zn", 0.4746, 0.8918, 0.7694], ["Zn", 0.3408, 0.5129, 0.6639], ["O", 0.5348, 0.668, 0.5406], ["O", 0.5324, 0.0365, 0.4649], ["O", 0.1197, 0.1287, 0.4332], ["Zn", 0.0013, 0.7295, 0.6711], ["O", 0.4103, 0.3963, 0.6255], ["O", 0.2315, 0.3993, 0.6982], ["O", 0.9189, 0.0102, 0.8597], ["Nd", 0.3591, 0.8303, 0.6417], ["Nd", 0.3208, 0.709, 0.5364], ["O", 0.3832, 0.9228, 0.7129], ["O", 0.6995, 0.2214, 0.4593], ["Zn", 0.0978, 0.9743, 0.6571], ["Nd", 0.4787, 0.4731, 0.9204], ["Nd", 0.7137, 0.6856, 0.915], ["O", 0.6632, 0.1189, 0.5491], ["O", 0.3861, 0.3249, 0.8759], ["Nd", 0.5744, 0.6804, 0.7095], ["O", 0.4412, 0.7142, 0.7732], ["O", 0.5071, 0.7007, 0.9532], ["Nd", 0.5604, 0.0654, 0.6981], ["O", 0.697, 0.2546, 0.8739], ["O", 0.9606, 0.9656, 0.4624], ["Zn", 0.2601, 0.9671, 0.8344], ["O", 0.059, 0.8017, 0.5425], ["O", 0.3748, 0.8769, 0.4349], ["O", 0.3787, 0.3839, 0.9885], ["O", 0.2713, 0.3034, 0.4573], ["Nd", 0.7334, 0.33, 0.5699], ["O", 0.9157, 0.299, 0.6131], ["O", 0.6874, 0.5127, 0.9578], ["O", 0.2332, 0.0048, 0.9553], ["Zn", 0.3587, 0.3916, 0.5679], ["Nd", 0.0705, 0.2594, 0.5641], ["Zn", 0.5711, 0.3873, 0.6503], ["O", 0.7528, 0.5256, 0.5189], ["Nd", 0.463, 0.2441, 0.4911], ["Zn", 0.3785, 0.3567, 0.7326], ["O", 0.7597, 0.7712, 0.5771], ["Nd", 0.2856, 0.7488, 0.9243], ["O", 0.5285, 0.2484, 0.9549], ["O", 0.7213, 0.0316, 0.9511], ["Zn", 0.1451, 0.559, 0.6064], ["Zn", 0.1184, 0.9333, 0.577], ["Zn", 0.2002, 0.4522, 0.4802], ["O", 0.1682, 0.9147, 0.7821], ["Zn", 0.7347, 0.8397, 0.6358], ["Nd", 0.0517, 0.9991, 0.915], ["O", 0.0105, 0.5795, 0.7078], ["O", 0.0362, 0.4981, 0.463], ["O", 0.3919, 0.1946, 0.7062], ["O", 0.8638, 0.38, 0.4311], ["Nd", 0.8628, 0.482, 0.6605], ["O", 0.0828, 0.7564, 0.9498], ["O", 0.5082, 0.4535, 0.7047], ["Nd", 0.0156, 0.5296, 0.9308], ["O", 0.8664, 0.0462, 0.7304], ["Zn", 0.8082, 0.2127, 0.7506]]}, "definitions": "The barrier for holes is the channel's valence edge less the insulator's, and that for electrons is the insulator's conduction edge less the channel's. By our own rule, the glass's valence edge passes over one filled level for every 20 anions, which in oxides usually puts it 0.2 to 0.7 eV under the highest, and with nitrogen can put it further. Its conduction edge passes over up to as many empty levels that are spread over fewer than ten atoms.", "run_times": ["r²SCAN and HSE06 on the channel's crystal in our DFT code (8 atoms): 26 s on 16 vCPUs (Intel Xeon).", "melt, quench and vibrations of the glass with PET-MAD, 6 runs (108 atoms): 2,023 to 2,777 s each on 4 vCPUs (AMD EPYC).", "r²SCAN relaxation of the glass in our DFT code, 6 runs (108 atoms): 214 to 611 s each on 16 vCPUs (AMD EPYC, Intel Xeon).", "levels of the glass in our DFT code, once with HSE06 and twice with dielectric-dependent PBE0, 6 runs (108 atoms): 543 to 643 s each on 16 vCPUs (Intel Xeon).", "melt and quench of the insulator on the channel with PET-MAD, 10 runs (221 atoms): 904 to 1,437 s each on 16 vCPUs (AMD EPYC).", "r²SCAN relaxation of the stack in our DFT code, 10 runs (221 atoms): 202 to 456 s each on 16 vCPUs (AMD EPYC, Intel Xeon)."]}